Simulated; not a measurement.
{"formula": "Ti(CO3)2", "space_group": "P2_1/c", "property": "effective masses", "method": {"name": "r²SCAN without spin–orbit coupling or phonons, as the bare bands' conductivity masses, averaged over each edge's carriers at 300 K", "program": "The DFT code and BoltzTraP2 26.3.1", "known_error": "In our tests against HSE06 with spin–orbit coupling, r²SCAN's mean masses were 8% off for the electrons of 12 semiconductors and 13% off for the holes of nine, which were mostly too light."}, "notes": ["A carrier's mass is the harmonic mean over directions.", "The distance to the next band is the least at one k-point, among the states within 0.1 eV of the edge.", "Coordinates of k are in the reciprocal axes of the conventional cell.", "The remaining notes are on the crystal's structure and ground state.", "The gap in r²SCAN is typically 20 to 30% too narrow, by our tests."], "structure": {"cell": {"a": 4.716, "b": 8.043, "c": 6.383, "beta": 120.23}, "sites": [["Ti", "2a", 0, 0, 0], ["C", "4e", 0.3687, 0.1926, 0.7989], ["O", "4e", 0.2077, 0.0734, 0.8235], ["O", "4e", 0.2385, 0.1622, 0.2451], ["O", "4e", 0.3503, 0.6704, 0.6759]], "relaxed_in": "r²SCAN", "starting_structure": "a calculated one from the Open Quantum Materials Database"}, "values": {"electron_mass_mₑ": 1.0, "electron_masses_by_direction_mₑ": {"along b": 0.87, "at 7° from the normal to the bc plane": 0.87, "at 7° from c": 1.7}, "electron_density_of_states_mass_mₑ": 1.0, "effective_density_of_conduction_states_at_300_K_per_cm3": 2.6e+19, "conduction_bottom_at": "Γ", "distance_to_the_next_conduction_band_eV": 0.63, "hole_mass_mₑ": 2.4, "hole_masses_by_direction_mₑ": {"along b": 1.6, "at 3° from a": 2.7, "at 3° from the normal to the ab plane": 3.8}, "hole_density_of_states_mass_mₑ": 2.4, "effective_density_of_valence_states_at_300_K_per_cm3": 9.5e+19, "valence_top_at": "zone-boundary point k = (0.5, 0, 0)", "distance_to_the_next_valence_band_eV": 0.07}, "ground_state": {"method": "r²SCAN", "program": "dft", "energy_above_hull_meV_per_atom": 47, "magnetic_order": "none"}, "run_times": {"this_property": ["r²SCAN single point with band energies, 5 runs (18 atoms, 40 k-points): from 6 s (bands at 84 k-points) to 19 s (bands at 320 k-points) on 16 vCPUs (AMD EPYC), summing to 57 s.", "BoltzTraP2, band interpolation and Boltzmann transport (18 atoms, 6 bands, 597 irreducible k-points): 8 s on 4 vCPUs (AMD EPYC).", "Together these used 16 vCPU-minutes."]}}